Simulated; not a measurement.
{"formula": "KLi2AgI4", "space_group": "I-42m", "property": "orbital make-up of the electronic states", "method": {"name": "r²SCAN+rVV10, with Löwdin's projections of the states", "program": "our DFT code", "known_error": "In our tests on 61 crystals, our DFT code and VASP agreed within 0.05 eV on a centre and 1 point on a share nine times in ten, but another choice of orbitals often changes a share by 10 to 60% of itself, and typically moves a centre by 0.1 eV, or by 0.3 for an early metal's d and 0.7 for a metal's p."}, "notes": ["Our DFT code projects the states on free atoms' orbitals, made orthogonal by Löwdin's method, and our own script averages over energy, so counts and shares are approximate.", "A shell's centre is the mean energy of the middle 80% of its filled states, over all its element's atoms, and its marks are the means around their 10% and 90% points. Its count includes its share of the bonds, so a formally empty shell has one too.", "Energies are from the valence-band top, and states are counted down to −12 eV, or −17 for K 3p and I 5p. A shell may have gaps between its marks, so its centre is a mean and needn't be a level. Weight in a distant band can pull a mark far out, and the centre too.", "The shares of the highest filled and the lowest empty state are means over any states that are degenerate with them. Those within 0.3 eV can differ, since a flatter band nearby can outweigh that state.", "These states are calculated without spin–orbit coupling, which would split I 5p.", "The remaining notes are on the crystal's structure and ground state.", "r²SCAN+rVV10 puts Cu's and Ag's filled d levels too high, so such a compound's gap is typically 1 to 2 eV too narrow, and can close.", "With spin–orbit coupling a gap in r²SCAN+rVV10 is usually too narrow, so it needn't be nearer the real one than the gap without."], "caution": "Some of these results are doubtful; see the notes after them.", "structure": {"cell": {"a": 7.733, "c": 9.074}, "sites": [["K", "2a", 0, 0, 0], ["Li", "4d", 0, 0.5, 0.25], ["Ag", "2b", 0, 0, 0.5], ["I", "8i", 0.2165, 0.2165, 0.3309]], "relaxed_in": "r²SCAN+rVV10", "starting_structure": "a calculated one from the Alexandria database"}, "values": {"filled_shells": {"K 3p": {"electrons_per_atom": 6.0, "centre_eV": -12.99, "lower_mark_eV": -13.0, "upper_mark_eV": -12.9}, "Ag 4d": {"electrons_per_atom": 10.0, "centre_eV": -2.31, "lower_mark_eV": -3.1, "upper_mark_eV": -0.4}, "I 5p": {"electrons_per_atom": 5.6, "centre_eV": -1.57, "lower_mark_eV": -3.0, "upper_mark_eV": -0.3}}, "shares_within_0.3_eV_of_the_valence_band_top_percent": {"I 5p": 75, "Ag 4d": 23, "the rest": 2}, "shares_within_0.3_eV_of_the_conduction_band_bottom_percent": {"I 5p": 5, "the rest": 95}, "shares_of_the_highest_filled_state_percent": {"I 5p": 69, "Ag 4d": 27, "the rest": 3}, "shares_of_the_lowest_empty_state_percent": {"I 5p": 2, "the rest": 98}}, "ground_state": {"method": "r²SCAN+rVV10", "program": "our DFT code", "energy_above_hull_meV_per_atom": 50, "magnetic_order": "none"}, "notes_on_the_results": {"notes": ["The highest energy at which K 3p holds most of the states is −12.93 eV, and the next band begins 0.85 eV above that.", "The rest of the states lies in shells that aren't named, such as most elements' outer s, or in no orbital, as between the atoms. At the conduction-band bottom it is so large that the named shells are a poor description. Most metals' empty p shells aren't projected on, so their neighbours' counts and shares take in part of that weight.", "The remaining notes are on the crystal's structure and ground state.", "The crystal's relaxation moved far from the starting structure."]}, "run_times": {"this_property": ["Our DFT code, r²SCAN+rVV10 single point with density of states (8 atoms, 5×5×5 k-mesh, 10×10×10 k-mesh for the density of states): 13 s on 16 vCPUs (AMD EPYC)."]}}